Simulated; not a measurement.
{"formula": "La2Ir2Cu", "space_group": "C2/c", "property": "orbital make-up of the electronic states", "method": {"name": "r²SCAN, with Löwdin's projections of the states", "program": "our DFT code", "known_error": "In our tests on 61 crystals, our DFT code and VASP agreed within 0.05 eV on a centre and 1 point on a share nine times in ten, but another choice of orbitals often changes a share by 10 to 60% of itself, and typically moves a centre by 0.1 eV, or by 0.3 for an early metal's d and 0.7 for a metal's p."}, "notes": ["Our DFT code projects the states on free atoms' orbitals, made orthogonal by Löwdin's method, and our own script averages over energy, so counts and shares are approximate.", "A shell's centre is the mean energy of the middle 80% of its filled states, over all its element's atoms, and its marks are the means around their 10% and 90% points. Its count includes its share of the bonds, so a formally empty shell has one too.", "Energies are from the Fermi level, and states are counted down to −12 eV, or −17 for La 5d. A shell may have gaps between its marks, so its centre is a mean and needn't be a level. Weight in a distant band can pull a mark far out, and the centre too.", "Densities of states are of both spins, and are converged to about 5%, except beside narrow peaks and in dips. Those at the Fermi level are averaged over about 0.1 eV, so beside a steep edge they take in its tail.", "The rest of the states lies in shells that aren't named, such as most elements' outer s, or in no orbital, as between the atoms. Most metals' empty p shells aren't projected on, so their neighbours' counts and shares take in part of that weight.", "The d shell of La is wide enough to take in part of the neighbours' states, so its weight in the filled states and at the Fermi level can be too high.", "The f shell of La is empty in the free atom, so its count is mixed in from other states, and its weight in the filled states and at the Fermi level depends much on the projection.", "These states are calculated without spin–orbit coupling, which would split Ir 5d."], "structure": {"cell": {"a": 9.822, "b": 5.578, "c": 8.224, "beta": 107.08}, "sites": [["La", "8f", 0.1475, 0.1486, 0.1499], ["Ir", "8f", 0.1318, 0.3555, 0.5196], ["Cu", "4e", 0, 0.6306, 0.25]], "relaxed_in": "r²SCAN", "starting_structure": "a calculated one from the Alexandria database"}, "values": {"filled_shells": {"La 5d": {"electrons_per_atom": 2.2, "centre_eV": -2.76, "lower_mark_eV": -4.8, "upper_mark_eV": -0.6}, "La 4f": {"electrons_per_atom": 0.2, "centre_eV": -2.13, "lower_mark_eV": -3.8, "upper_mark_eV": -0.6}, "Ir 5d": {"electrons_per_atom": 8.0, "centre_eV": -2.58, "lower_mark_eV": -4.1, "upper_mark_eV": -1.0}, "Cu 3d": {"electrons_per_atom": 9.7, "centre_eV": -2.82, "lower_mark_eV": -3.8, "upper_mark_eV": -1.6}}, "states_at_the_fermi_level_per_eV_per_atom": 0.57, "mean_states_per_eV_per_atom_in_ranges_from_the_fermi_level": {"−1.5 to 0 eV": 0.8, "−0.3 to 0 eV": 0.45, "0 to 0.3 eV": 0.63, "0 to 1.5 eV": 0.72}, "shares_at_the_fermi_level_percent": {"La 5d": 43, "Ir 5d": 24, "Cu 3d": 5, "La 4f": 4, "the rest": 23}, "states_at_the_fermi_level_per_eV_per_atom_of_its_element": {"La 5d": 0.62, "La 4f": 0.057, "Ir 5d": 0.35, "Cu 3d": 0.14}}, "ground_state": {"method": "r²SCAN", "program": "our DFT code", "energy_above_hull_meV_per_atom": 46, "magnetic_order": "none"}, "notes_on_the_results": {"notes": ["Within 1.5 eV of the Fermi level the density of states, per eV and atom and averaged over about 0.1 eV, is highest (1.28) at −1.20 eV. Within 1.5 eV of the Fermi level it is lowest (0.35) at −0.40 eV.", "The remaining notes are on the crystal's structure and ground state.", "Another structure of this formula, one from Alexandria in space group Immm, lies 15 meV per atom below the crystal."]}, "run_times": {"this_property": ["Our DFT code, r²SCAN single point with density of states (10 atoms, 320 k-points, 1,764-point k-mesh for the density of states): 61 s on 16 vCPUs (AMD EPYC)."]}}